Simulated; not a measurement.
{"formula": "Zr2FePdSb2", "space_group": "I-42d", "property": "relaxed structure and formation energy", "method": {"name": "r²SCAN", "program": "dft", "known_error": "On compounds other than oxides and halides in our tests, it missed measured formation enthalpies by 0.06 eV per atom and volumes by 1.6% on average. Its competing phases and elements may have used one too. Put on one zero, their energies agreed within 0.13 meV per atom in nine of ten, but about one magnetic run in fifty ended in another state."}, "notes": ["A learned potential took the relaxation's first steps, and DFT finished it. No distortion of lower symmetry was looked for, except any that an order of spins or orbitals brings, so the crystal may be unstable against one.", "The values with spin–orbit coupling rest on a further run, with no atom moved. All the others leave it out.", "The hull is built from a list of measured and predicted phases of these elements, in the same method. Most of those were relaxed by a learned potential and then loosely by DFT, which in a few left the potential's cell as it was.", "In our tests the cohesive energies of 22 transition metals missed by 0.4 eV per atom on average, and a compound carries its elements' errors in proportion.", "Our list of phases has no other structure of this formula, so none was compared.", "r²SCAN puts the magnetic metals Cr, Fe and Co too low in energy beside many of their compounds, so one that has been made can seem unstable, most of all where that element is among its competing phases. In our tests, the formation energies of CoSb, Co₂P, Zr₂Co, HfCo₂, FeGe, FeSi and Cr₃Si lay about 0.1 to 0.2 eV per atom above measured ones, but those of Pt's alloys with Cr or Fe (CrPt₃, FePt, FePt₃ and Fe₃Pt) lay about as far below."], "caution": "Some of these results are doubtful; see the notes after them.", "values": {"formation_energy_eV_per_atom": -0.723, "energy_above_hull_meV_per_atom": 0, "cohesive_energy_eV_per_atom": 4.93, "band_gap_eV": 0.86, "gap_is_direct": false, "least_direct_gap_eV": 1.14, "density_g_per_cm3": 8.12, "volume_Å3_per_atom": 20.06, "magnetic_order": "none", "formation_energy_with_spin_orbit_eV_per_atom": -0.72, "band_gap_with_spin_orbit_eV": 0.86, "least_direct_gap_with_spin_orbit_eV": 1.14, "dimensions_of_bonding": 3, "is_polar": false, "nearest_neighbours_Å": {"Fe–Sb": 2.64, "Zr–Fe": 2.65, "Zr–Pd": 2.74}, "neighbours": {"Zr": "2 Fe at 2.65 Å, 2 Pd at 2.74 Å and 6 Sb at 2.95 to 3.29 Å", "Fe": "4 Sb at 2.64 Å and 4 Zr at 2.65 Å", "Pd": "4 Zr at 2.74 Å and 4 Sb at 2.75 Å", "Sb": "2 Fe at 2.64 Å, 2 Pd at 2.75 Å and 6 Zr at 2.95 to 3.29 Å"}, "lowest_mixture_of_other_formulas": [{"formula": "Zr3Pd4Sb4", "space_group": "I-42m", "share_of_atoms": 0.458, "formation_energy_eV_per_atom": -0.832, "structure_is_from": "OQMD"}, {"formula": "Zr10Sb7", "space_group": "P-31m", "share_of_atoms": 0.236, "formation_energy_eV_per_atom": -0.831, "structure_is_from": "our own calculations"}, {"formula": "Fe", "share_of_atoms": 0.167}, {"formula": "ZrSb", "space_group": "Cmcm", "share_of_atoms": 0.139, "formation_energy_eV_per_atom": -0.814, "structure_is_from": "the Materials Project"}], "energy_above_that_mixture_meV_per_atom": -32}, "structure": {"cell": {"a": 6.241, "c": 12.358}, "sites": [["Zr", "8d", 0.2376, 0.25, 0.125], ["Fe", "4a", 0, 0, 0], ["Pd", "4b", 0, 0, 0.5], ["Sb", "8d", 0.7644, 0.25, 0.125]], "relaxed_in": "r²SCAN", "before_relaxation": {"source": "a calculated one from the Open Quantum Materials Database", "space_group": "I-42d", "cell": {"a": 6.268, "c": 12.415}, "sites": [["Zr", "8d", 0.2376, 0.25, 0.125], ["Fe", "4a", 0, 0, 0], ["Pd", "4b", 0, 0, 0.5], ["Sb", "8d", 0.7643, 0.25, 0.125]]}}, "notes_on_the_results": {"notes": ["The formation energy is relative to ω-Zr (lower in r²SCAN than its usual form), ferromagnetic bcc Fe, fcc Pd (ferromagnetic in r²SCAN, unlike the real metal; the moments lower it by about 10 meV per atom) and rhombohedral Sb.", "The relaxed crystal is itself among the listed phases, one from OQMD.", "No moments survive from a start with parallel spins.", "The band gap is indirect, from the zone-boundary point k = (0.5, 0.5, 0) to a point near k = (0, 0, 0.77). The least direct gap lies at Γ. Here k is in the reciprocal axes of the conventional cell.", "Without spin–orbit coupling, a narrow gap in r²SCAN of a compound of Sb, Te, Hg or Tl can be too wide as well as too narrow."]}, "run_times": {"relaxation_and_ground_state": ["The learned potential PET-OMat, first guess at the structure, which DFT may not use (12 atoms): 12 s on 4 vCPUs (Intel Xeon).", "r²SCAN single point, 4 runs (12 atoms): from 14 s (75 k-points) to 25 s (6×6×6 k-mesh) on 4 vCPUs (AMD EPYC), summing to 80 s.", "r²SCAN relaxation (12 atoms, 75 k-points, 5 steps): 23 s on 4 vCPUs (AMD EPYC).", "r²SCAN single point with band energies, 2 runs (12 atoms, 5×5×5 k-mesh): 21 s (bands at 13 k-points) and 38 s (bands at 63 k-points) on 4 vCPUs (AMD EPYC).", "r²SCAN+SOC single point with band energies (12 atoms, 75 k-points, bands at 10 k-points): 23 s on 16 vCPUs (AMD EPYC).", "Together these used 18 vCPU-minutes."]}}